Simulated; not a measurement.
{"formula": "C8H9BrO2", "space_group": "Pnma", "property": "Bader charges", "method": {"name": "r²SCAN+rVV10, with Bader's analysis of the density", "program": "our DFT code", "known_error": "In our tests on over 100 crystals, our DFT code's and VASP's mean charges of an element differed by 0.01 e in the median, and by about 0.3 e at most, in perchlorates, where our DFT code's match a calculation with all the electrons."}, "notes": ["Sites are numbered by element in the order of the structure's list, and are given only where an element's atoms differ by 0.05 e or more.", "A Bader charge is not an oxidation state: in a salt it's usually smaller, and in an alloy it also counts how the atoms share the space.", "Our own script averages the atoms' charges, and gives any maximum of the density on a bond between two like atoms of a non-metal or metalloid to those atoms.", "The remaining notes are on the crystal's structure and ground state.", "In a crystal of molecules, the gap in r²SCAN+rVV10 was typically 35 to 45% narrower than by G₀W₀ in our tests."], "structure": {"cell": {"a": 11.79, "b": 13.254, "c": 4.992}, "sites": [["C", "4c", 0.0651, 0.25, 0.1134], ["C", "4c", 0.4041, 0.25, 0.7915], ["C", "8d", 0.0266, 0.1583, 0.0181], ["C", "8d", 0.0545, 0.6596, 0.1862], ["C", "8d", 0.1704, 0.5615, 0.4796], ["H", "4c", 0.3435, 0.25, 0.954], ["H", "8d", 0.056, 0.0867, 0.0958], ["H", "8d", 0.1373, 0.5944, 0.6643], ["H", "8d", 0.1865, 0.0186, 0.5084], ["H", "8d", 0.249, 0.5998, 0.4225], ["O", "8d", 0.0885, 0.5672, 0.2701], ["Br", "4c", 0.1784, 0.25, 0.3869]], "relaxed_in": "r²SCAN+rVV10", "starting_structure": "a measured one from the Crystallography Open Database"}, "values": {"mean_charges_e": {"C": 0.23, "H": 0.07, "O": -1.16, "Br": -0.1}, "charges_of_unlike_sites_e": {"C1": -0.14, "C2": -0.03, "C3": 0.02, "C4": 0.53, "C5": 0.44, "H1": 0.08, "H2": 0.11, "H3": 0.05, "H4": 0.06, "H5": 0.04}, "mean_basin_volumes_Å3": {"C": 9.6, "H": 6.2, "O": 14.6, "Br": 33.6}}, "ground_state": {"method": "r²SCAN+rVV10", "program": "our DFT code", "energy_above_hull_meV_per_atom": 241, "magnetic_order": "none"}, "run_times": {"this_property": ["Our DFT code, r²SCAN+rVV10 single point with Bader charges (80 atoms, 60 k-points): 38 s on 16 vCPUs (AMD EPYC)."]}}